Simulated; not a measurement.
{"formula": "CaCu3MnRu3O12", "space_group": "R-3", "property": "electric field gradients and quadrupole couplings", "method": {"name": "r²SCAN+U (U = 3 eV on Cu and 1.7 eV on Mn)", "program": "dft", "known_error": "In our tests on 74 crystals, none a known magnet or with a U, 83 quadrupole couplings lay typically 10% from the measured ones, but small ones can be far off, and in four salts with nearly degenerate d orbitals Fe's Mössbauer splittings were mostly 1.6 to 3 times too large."}, "notes": ["The gradients are for atoms at rest. Vzz is the tensor's principal value of largest size. A coupling is the size of eQVzz/h, for the isotope's tabulated quadrupole moment Q (Stone, IAEA, INDC(NDS)-0833, 2021). A site's number counts its element's sites in the structure's order.", "The gradients are those of the magnetic state, whose order, uneven filling of the orbitals or slight distortion can give a site a gradient or an asymmetry that the structure's symmetry forbids. Where it makes a site's atoms differ, the largest is given. An NQR line leaves out the hyperfine field of that order, which would split it.", "The remaining notes are on the crystal's structure and ground state.", "r²SCAN+U can choose the wrong magnetic order, or give one to a crystal that really has none."], "caution": "Some of these results are doubtful; see the notes after them.", "values": {"sites": {"Ca": {"Vzz_1e21_V_per_m2": 0.02}, "Cu": {"Vzz_1e21_V_per_m2": -8.34, "asymmetry": 0.28, "Vzz_axis": "at 88° to its shortest bond (to O)", "isotope": "63Cu", "quadrupole_coupling_size_MHz": 44.4, "highest_NQR_line_MHz": 22.5}, "Mn": {"Vzz_1e21_V_per_m2": -0.54, "asymmetry": 0.0, "isotope": "55Mn", "quadrupole_coupling_size_MHz": 4.34, "highest_NQR_line_MHz": 1.3}, "Ru": {"Vzz_1e21_V_per_m2": 2.85, "asymmetry": 0.66, "isotope": "101Ru", "quadrupole_coupling_size_MHz": 31.7, "highest_NQR_line_MHz": 8.86}, "O1": {"Vzz_1e21_V_per_m2": -7.13, "asymmetry": 0.28, "isotope": "17O", "quadrupole_coupling_size_MHz": 4.41, "highest_NQR_line_MHz": 1.3}, "O2": {"Vzz_1e21_V_per_m2": -8.45, "asymmetry": 0.61, "isotope": "17O", "quadrupole_coupling_size_MHz": 5.23, "highest_NQR_line_MHz": 1.48}}}, "structure": {"cell": {"a": 10.486, "c": 6.442}, "sites": [["Ca", "3a", 0, 0, 0], ["Cu", "9e", 0.5, 0, 0], ["Mn", "3b", 0, 0, 0.5], ["Ru", "9d", 0.5, 0, 0.5], ["O", "18f", 0.0165, 0.1643, 0.6818], ["O", "18f", 0.0442, 0.2611, 0.0874]], "relaxed_in": "r²SCAN+U (U = 3 eV on Cu and 1.7 eV on Mn)", "starting_structure": "a calculated one from the Materials Project"}, "ground_state": {"method": "r²SCAN+U", "program": "dft", "energy_above_hull_meV_per_atom": 17, "magnetic_order": "ferrimagnetic", "kind_of_order_is_decided_in_this_method": false}, "notes_on_the_results": {"notes": ["By Löwdin's projections, Cu's d orbitals hold 9.31 electrons, and dxy + dx²−y² − (dxz + dyz)/2 − dz² is −0.60, with z along the axis of Vzz. These counts move charge from anions to cations, so they compare only between sites with like neighbours, and to about 0.03 electron. A positive imbalance makes Vzz more positive, but uneven p orbitals, which aren't counted, often outweigh it.", "At Ca, Mn, Ru, O1 and O2, a coarser mesh of k-points may change the gradient by up to a quarter, or by 0.04 × 10²¹ V/m² where it is small.", "At Ca the asymmetry comes out as 0.00, and 43Ca's coupling and highest NQR line as 0.023 and 0.005 MHz. Only Vzz is given as a value, and it shows only that the gradient is near zero, since in a metal so small a one may be mostly the k-mesh's noise.", "The remaining notes are on the crystal's structure and ground state.", "The electrons with a U may settle in several states, and this is the lowest that a search found in this cell.", "The crystal comes out as a metal with its U, which suits insulators: a U favours moments, and an order of charges or orbitals that would open a gap can be missed.", "The ground state leaves out spin–orbit coupling, which is strong on Ru, and can change or remove the moments, and with them the order and any gap."]}, "run_times": {"this_property": ["r²SCAN+U single point with electric field gradients, 2 runs (20 atoms, spin-polarised): 2.2 min (8×8×8 k-mesh) and 2.5 min (864 k-points) on 16 vCPUs (Intel Xeon).", "r²SCAN+U single point (20 atoms, 8×8×8 k-mesh, spin-polarised): 43 s on 16 vCPUs (AMD EPYC).", "Together these used 87 vCPU-minutes."]}}